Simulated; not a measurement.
{"material": "amorphous Al₀.₉Lu₀.₁O₁.₅ on GaN", "family": "amorphous insulators on GaN and silicon carbide", "design": {"channel": "GaN", "host": "Al", "guest": "Lu", "share": 0.1, "nitrogen": 0}, "what": "one periodic stack of amorphous Al₀.₉Lu₀.₁O₁.₅ and GaN(0001), with two interfaces", "formula": "Al45Ga120Lu5H18N120O84", "method": "Quenched from the melt with the learned potential PET-MAD, and partly relaxed in r²SCAN with the channel's inner planes held. The barriers use this stack's line-up, HSE06 edges for the channel, and dielectric-dependent PBE0 edges for the vibrating glass. The channel is two mirrored halves, whose backs are capped with hydrogen and face each other across a gap.", "check_against_measurements": {"summary": "Barriers for holes were compared with 18 photoemission values from three groups, mostly of simple oxides on GaN. A change of insulator within one group's values was 0.63 eV off, against 1.03 eV for predicting no change, but among the metal oxides alone it was hardly better than predicting no change. Barriers for electrons failed the same check (1.6 eV off, no better than no change), and oxynitrides, the interface's own dipole and the other properties are unchecked.", "properties": {"barrier for holes": {"bar": "missed, with an error in a change of 0.63 eV, where 0.5 was allowed and predicting no change gives 1.03", "least_change_taken_as_resolved": "0.65 eV"}}, "failed": {"barrier for electrons": "an error in a change of 1.63 eV, against a bar of 0.50 and 1.60 for predicting no change"}}, "known_limit": "Against 12 measured cases on GaN and SiC, ten of this method's conduction edges were within about 0.8 eV, as often high as low. MgO's was about 3 eV too low, and that of an oxide of Al and Ti 1.5 eV too high. So a change in the barrier for electrons between insulators was no better than predicting none.", "caveats": ["By our own rule, a cell is partly crystallised if its cations' strongest Bragg peak is over half a perfect crystal's. Glassy ones have 0.15 to 0.4 of it, and some lie between.", "The hybrid's gaps of these glasses can miss those of real films by about 2 eV either way. Silica's is 9.9 eV against a measured 8.9 (Afanas'ev and Stesmans, 2000), and MgO's barriers on GaN are 2.3 eV for holes and 0.1 for electrons, against a measured 1.2 and 2.8 (Supardan and colleagues, 2019)."], "against_photoemission": "This very pair wasn't compared. In the check's Al₂O₃ on GaN, the insulator's conduction edge over the channel's valence edge is 0.13 eV above the median of 3 series of measurements (whose values span 0.8 eV), and the barrier for holes is within 0.1 eV of the median of 2 series of measurements (whose values span 0.8 eV). This design may miss by another amount.", "quench_ps": 13.8, "partly_crystallised": false, "strongest_bragg_peak_of_the_cations": 0.244, "barriers_ev": {"electrons": 3.402, "holes": 0.28}, "r2scan_gap_at_one_k_point_ev": 1.043, "largest_force_left_ev_angstrom": 0.066, "structure_from_learned_potential": {"lattice_angstrom": [[9.567, 5.524, 0.0], [-9.567, 5.524, 0.0], [0.0, 0.0, 45.714]], "sites_fractional": [["Ga", 0.0046, 0.5028, 0.615], ["Ga", 0.1677, 0.831, 0.6092], ["Ga", 0.0016, 0.0025, 0.6129], ["Ga", 0.169, 0.329, 0.6146], ["Ga", 0.3333, 0.6622, 0.6137], ["Ga", 0.3347, 0.1661, 0.6109], ["Ga", 0.5009, 0.4975, 0.6137], ["Ga", 0.6702, 0.8266, 0.6152], ["Ga", 0.4992, 0.004, 0.6125], ["Ga", 0.673, 0.335, 0.6117], ["Ga", 0.8301, 0.658, 0.6157], ["Ga", 0.8279, 0.1664, 0.6127], ["N", 0.1698, 0.6633, 0.5982], ["N", 0.3338, 0.9998, 0.5971], ["N", 0.1663, 0.1655, 0.5984], ["N", 0.3328, 0.497, 0.5995], ["N", 0.5034, 0.8333, 0.6026], ["N", 0.5038, 0.3331, 0.5996], ["N", 0.6683, 0.664, 0.5999], ["N", 0.8312, 0.9981, 0.6003], ["N", 0.666, 0.1664, 0.5979], ["N", 0.8399, 0.5022, 0.5991], ["N", 0.9954, 0.8304, 0.6013], ["N", 0.0009, 0.3316, 0.6018], ["Ga", 0.167, 0.6651, 0.5563], ["Ga", 0.334, 0.0004, 0.5555], ["Ga", 0.1664, 0.1669, 0.5563], ["Ga", 0.3331, 0.4994, 0.557], ["Ga", 0.5007, 0.8332, 0.5578], ["Ga", 0.5007, 0.3338, 0.5567], ["Ga", 0.6671, 0.6664, 0.5572], ["Ga", 0.8326, 0.9996, 0.5572], ["Ga", 0.6665, 0.1667, 0.556], ["Ga", 0.835, 0.5011, 0.5568], ["Ga", 0.9982, 0.8325, 0.5573], ["Ga", 0.0006, 0.3337, 0.5578], ["N", 0.0, 0.5, 0.5429], ["N", 0.1667, 0.8333, 0.5429], ["N", 0.0, 0.0, 0.5429], ["N", 0.1667, 0.3333, 0.5429], ["N", 0.3333, 0.6667, 0.5429], ["N", 0.3333, 0.1667, 0.5429], ["N", 0.5, 0.5, 0.5429], ["N", 0.6667, 0.8333, 0.5429], ["N", 0.5, 0.0, 0.5429], ["N", 0.6667, 0.3333, 0.5429], ["N", 0.8333, 0.6667, 0.5429], ["N", 0.8333, 0.1667, 0.5429], ["Ga", 0.0, 0.5, 0.5001], ["Ga", 0.1667, 0.8333, 0.5001], ["Ga", 0.0, 0.0, 0.5001], ["Ga", 0.1667, 0.3333, 0.5001], ["Ga", 0.3333, 0.6667, 0.5001], ["Ga", 0.3333, 0.1667, 0.5001], ["Ga", 0.5, 0.5, 0.5001], ["Ga", 0.6667, 0.8333, 0.5001], ["Ga", 0.5, 0.0, 0.5001], ["Ga", 0.6667, 0.3333, 0.5001], ["Ga", 0.8333, 0.6667, 0.5001], ["Ga", 0.8333, 0.1667, 0.5001], ["N", 0.1667, 0.6667, 0.4861], ["N", 0.3333, 1.0, 0.4861], ["N", 0.1667, 0.1667, 0.4861], ["N", 0.3333, 0.5, 0.4861], ["N", 0.5, 0.8333, 0.4861], ["N", 0.5, 0.3333, 0.4861], ["N", 0.6667, 0.6667, 0.4861], ["N", 0.8333, 1.0, 0.4861], ["N", 0.6667, 0.1667, 0.4861], ["N", 0.8333, 0.5, 0.4861], ["N", 0.0, 0.8333, 0.4861], ["N", 1.0, 0.3333, 0.4861], ["Ga", 0.1667, 0.6667, 0.4433], ["Ga", 0.3333, 1.0, 0.4433], ["Ga", 0.1667, 0.1667, 0.4433], ["Ga", 0.3333, 0.5, 0.4433], ["Ga", 0.5, 0.8333, 0.4433], ["Ga", 0.5, 0.3333, 0.4433], ["Ga", 0.6667, 0.6667, 0.4433], ["Ga", 0.8333, 1.0, 0.4433], ["Ga", 0.6667, 0.1667, 0.4433], ["Ga", 0.8333, 0.5, 0.4433], ["Ga", 0.0, 0.8333, 0.4433], ["Ga", 1.0, 0.3333, 0.4433], ["N", 0.0, 0.5, 0.4293], ["N", 0.1667, 0.8333, 0.4293], ["N", 0.0, 0.0, 0.4293], ["N", 0.1667, 0.3333, 0.4293], ["N", 0.3333, 0.6667, 0.4293], ["N", 0.3333, 0.1667, 0.4293], ["N", 0.5, 0.5, 0.4293], ["N", 0.6667, 0.8333, 0.4293], ["N", 0.5, 0.0, 0.4293], ["N", 0.6667, 0.3333, 0.4293], ["N", 0.8333, 0.6667, 0.4293], ["N", 0.8333, 0.1667, 0.4293], ["Ga", 0.0, 0.5, 0.3865], ["Ga", 0.1667, 0.8333, 0.3865], ["Ga", 0.0, 0.0, 0.3865], ["Ga", 0.1667, 0.3333, 0.3865], ["Ga", 0.3333, 0.6667, 0.3865], ["Ga", 0.3333, 0.1667, 0.3865], ["Ga", 0.5, 0.5, 0.3865], ["Ga", 0.6667, 0.8333, 0.3865], ["Ga", 0.5, 0.0, 0.3865], ["Ga", 0.6667, 0.3333, 0.3865], ["Ga", 0.8333, 0.6667, 0.3865], ["Ga", 0.8333, 0.1667, 0.3865], ["N", 0.1667, 0.6667, 0.3725], ["N", 0.3333, 1.0, 0.3725], ["N", 0.1667, 0.1667, 0.3725], ["N", 0.3333, 0.5, 0.3725], ["N", 0.5, 0.8333, 0.3725], ["N", 0.5, 0.3333, 0.3725], ["N", 0.6667, 0.6667, 0.3725], ["N", 0.8333, 1.0, 0.3725], ["N", 0.6667, 0.1667, 0.3725], ["N", 0.8333, 0.5, 0.3725], ["N", 0.0, 0.8333, 0.3725], ["N", 1.0, 0.3333, 0.3725], ["H", 0.3333, 1.0, 0.3502], ["H", 0.1667, 0.1667, 0.3502], ["H", 0.3333, 0.5, 0.3502], ["H", 0.5, 0.8333, 0.3502], ["H", 0.6667, 0.6667, 0.3502], ["H", 0.6667, 0.1667, 0.3502], ["H", 0.8333, 0.5, 0.3502], ["H", 0.0, 0.8333, 0.3502], ["H", 1.0, 0.3333, 0.3502], ["Ga", 0.9956, 0.4981, 0.0007], ["Ga", 0.1656, 0.8387, 0.0006], ["Ga", 0.9933, 0.9976, 0.0008], ["Ga", 0.168, 0.339, 0.0006], ["Ga", 0.3342, 0.6714, 0.0042], ["Ga", 0.335, 0.166, 0.0003], ["Ga", 0.4962, 0.4972, 0.0022], ["Ga", 0.6597, 0.8353, 0.9997], ["Ga", 0.4929, 0.9935, 0.9981], ["Ga", 0.6639, 0.3355, 0.0003], ["Ga", 0.8342, 0.6667, 0.0016], ["Ga", 0.8359, 0.1686, 0.9995], ["N", 0.1616, 0.668, 0.0131], ["N", 0.3331, 0.0007, 0.0147], ["N", 0.1652, 0.1672, 0.0117], ["N", 0.3321, 0.5006, 0.016], ["N", 0.5005, 0.8383, 0.0161], ["N", 0.4983, 0.3322, 0.0152], ["N", 0.6651, 0.6683, 0.0124], ["N", 0.829, 0.0003, 0.0143], ["N", 0.6642, 0.1655, 0.0108], ["N", 0.8306, 0.4986, 0.015], ["N", 0.9981, 0.8348, 0.0151], ["N", 0.9995, 0.334, 0.0145], ["Ga", 0.1654, 0.6669, 0.0569], ["Ga", 0.3339, 0.0, 0.057], ["Ga", 0.1668, 0.1668, 0.0563], ["Ga", 0.3331, 0.4995, 0.0579], ["Ga", 0.5011, 0.8352, 0.0578], ["Ga", 0.4999, 0.3329, 0.0575], ["Ga", 0.6666, 0.6675, 0.0565], ["Ga", 0.8325, 1.0, 0.0569], ["Ga", 0.6661, 0.1659, 0.0558], ["Ga", 0.8329, 0.4996, 0.0574], ["Ga", 0.0002, 0.8337, 0.0574], ["Ga", 0.9998, 0.3332, 0.0571], ["N", 0.0, 0.5, 0.0708], ["N", 0.1667, 0.8333, 0.0708], ["N", 0.0, 0.0, 0.0708], ["N", 0.1667, 0.3333, 0.0708], ["N", 0.3333, 0.6667, 0.0708], ["N", 0.3333, 0.1667, 0.0708], ["N", 0.5, 0.5, 0.0708], ["N", 0.6667, 0.8333, 0.0708], ["N", 0.5, 0.0, 0.0708], ["N", 0.6667, 0.3333, 0.0708], ["N", 0.8333, 0.6667, 0.0708], ["N", 0.8333, 0.1667, 0.0708], ["Ga", 0.0, 0.5, 0.1136], ["Ga", 0.1667, 0.8333, 0.1136], ["Ga", 0.0, 0.0, 0.1136], ["Ga", 0.1667, 0.3333, 0.1136], ["Ga", 0.3333, 0.6667, 0.1136], ["Ga", 0.3333, 0.1667, 0.1136], ["Ga", 0.5, 0.5, 0.1136], ["Ga", 0.6667, 0.8333, 0.1136], ["Ga", 0.5, 0.0, 0.1136], ["Ga", 0.6667, 0.3333, 0.1136], ["Ga", 0.8333, 0.6667, 0.1136], ["Ga", 0.8333, 0.1667, 0.1136], ["N", 0.1667, 0.6667, 0.1276], ["N", 0.3333, 1.0, 0.1276], ["N", 0.1667, 0.1667, 0.1276], ["N", 0.3333, 0.5, 0.1276], ["N", 0.5, 0.8333, 0.1276], ["N", 0.5, 0.3333, 0.1276], ["N", 0.6667, 0.6667, 0.1276], ["N", 0.8333, 1.0, 0.1276], ["N", 0.6667, 0.1667, 0.1276], ["N", 0.8333, 0.5, 0.1276], ["N", 0.0, 0.8333, 0.1276], ["N", 1.0, 0.3333, 0.1276], ["Ga", 0.1667, 0.6667, 0.1704], ["Ga", 0.3333, 1.0, 0.1704], ["Ga", 0.1667, 0.1667, 0.1704], ["Ga", 0.3333, 0.5, 0.1704], ["Ga", 0.5, 0.8333, 0.1704], ["Ga", 0.5, 0.3333, 0.1704], ["Ga", 0.6667, 0.6667, 0.1704], ["Ga", 0.8333, 1.0, 0.1704], ["Ga", 0.6667, 0.1667, 0.1704], ["Ga", 0.8333, 0.5, 0.1704], ["Ga", 0.0, 0.8333, 0.1704], ["Ga", 1.0, 0.3333, 0.1704], ["N", 0.0, 0.5, 0.1844], ["N", 0.1667, 0.8333, 0.1844], ["N", 0.0, 0.0, 0.1844], ["N", 0.1667, 0.3333, 0.1844], ["N", 0.3333, 0.6667, 0.1844], ["N", 0.3333, 0.1667, 0.1844], ["N", 0.5, 0.5, 0.1844], ["N", 0.6667, 0.8333, 0.1844], ["N", 0.5, 0.0, 0.1844], ["N", 0.6667, 0.3333, 0.1844], ["N", 0.8333, 0.6667, 0.1844], ["N", 0.8333, 0.1667, 0.1844], ["Ga", 0.0, 0.5, 0.2273], ["Ga", 0.1667, 0.8333, 0.2273], ["Ga", 0.0, 0.0, 0.2273], ["Ga", 0.1667, 0.3333, 0.2273], ["Ga", 0.3333, 0.6667, 0.2273], ["Ga", 0.3333, 0.1667, 0.2273], ["Ga", 0.5, 0.5, 0.2273], ["Ga", 0.6667, 0.8333, 0.2273], ["Ga", 0.5, 0.0, 0.2273], ["Ga", 0.6667, 0.3333, 0.2273], ["Ga", 0.8333, 0.6667, 0.2273], ["Ga", 0.8333, 0.1667, 0.2273], ["N", 0.1667, 0.6667, 0.2413], ["N", 0.3333, 1.0, 0.2413], ["N", 0.1667, 0.1667, 0.2413], ["N", 0.3333, 0.5, 0.2413], ["N", 0.5, 0.8333, 0.2413], ["N", 0.5, 0.3333, 0.2413], ["N", 0.6667, 0.6667, 0.2413], ["N", 0.8333, 1.0, 0.2413], ["N", 0.6667, 0.1667, 0.2413], ["N", 0.8333, 0.5, 0.2413], ["N", 0.0, 0.8333, 0.2413], ["N", 1.0, 0.3333, 0.2413], ["H", 0.3333, 1.0, 0.2636], ["H", 0.1667, 0.1667, 0.2636], ["H", 0.3333, 0.5, 0.2636], ["H", 0.5, 0.8333, 0.2636], ["H", 0.6667, 0.6667, 0.2636], ["H", 0.6667, 0.1667, 0.2636], ["H", 0.8333, 0.5, 0.2636], ["H", 0.0, 0.8333, 0.2636], ["H", 1.0, 0.3333, 0.2636], ["O", 0.208, 0.3227, 0.6549], ["O", 0.8245, 0.4671, 0.7037], ["O", 0.2025, 0.2546, 0.8117], ["O", 0.905, 0.4073, 0.8595], ["Al", 0.2692, 0.4122, 0.8306], ["Al", 0.4964, 0.3351, 0.9439], ["Al", 0.4875, 0.8125, 0.9377], ["O", 0.4189, 0.1643, 0.7946], ["Al", 0.2976, 0.6947, 0.8108], ["Al", 0.215, 0.7074, 0.6698], ["Al", 0.5987, 0.288, 0.7937], ["O", 0.6434, 0.577, 0.7016], ["Al", 0.9864, 0.4968, 0.6905], ["Al", 0.4726, 0.956, 0.7161], ["Al", 0.9507, 0.4488, 0.8217], ["O", 0.1633, 0.8878, 0.9612], ["O", 0.9293, 0.2893, 0.804], ["Al", 0.931, 0.0142, 0.8797], ["O", 0.5302, 0.9123, 0.9053], ["O", 0.8288, 0.6414, 0.7524], ["Al", 0.9431, 0.8109, 0.7633], ["O", 0.0438, 0.5451, 0.6538], ["O", 0.4927, 0.0571, 0.651], ["Al", 0.8224, 0.4899, 0.7429], ["Al", 0.1215, 0.4991, 0.7677], ["Al", 0.9826, 0.3078, 0.8723], ["Lu", 0.2903, 0.9581, 0.7761], ["O", 0.4214, 0.6298, 0.9181], ["O", 0.3515, 0.182, 0.8554], ["O", 0.6751, 0.6661, 0.8204], ["Al", 0.8326, 0.0171, 0.6655], ["O", 0.4285, 0.0583, 0.7376], ["O", 0.8016, 0.9837, 0.9077], ["Al", 0.0101, 0.3415, 0.9435], ["O", 0.8787, 0.6654, 0.962], ["O", 0.1185, 0.1754, 0.7069], ["Al", 0.9942, 0.8346, 0.9455], ["O", 0.839, 0.5059, 0.9077], ["O", 0.9522, 0.9754, 0.7544], ["O", 0.1638, 0.8902, 0.8594], ["Al", 0.172, 0.148, 0.6711], ["Al", 0.644, 0.1812, 0.6707], ["O", 0.1047, 0.1055, 0.8898], ["O", 0.952, 0.4524, 0.9606], ["Al", 0.4715, 0.3571, 0.8704], ["Al", 0.6852, 0.4517, 0.679], ["O", 0.5286, 0.6252, 0.7589], ["Al", 0.8098, 0.8422, 0.8217], ["O", 0.785, 0.4185, 0.8063], ["O", 0.8856, 0.171, 0.9592], ["O", 0.2182, 0.805, 0.8086], ["O", 0.7942, 0.6189, 0.6559], ["O", 0.6638, 0.3821, 0.9603], ["Al", 0.6914, 0.0488, 0.8844], ["O", 0.3703, 0.5549, 0.8066], ["O", 0.2791, 0.6614, 0.7602], ["O", 0.164, 0.0006, 0.8061], ["O", 0.4534, 0.3478, 0.74], ["O", 0.7797, 0.133, 0.6528], ["Al", 0.7666, 0.7257, 0.6806], ["Al", 0.5183, 0.2416, 0.7307], ["Al", 0.2176, 0.0485, 0.8802], ["O", 0.6402, 0.0858, 0.7028], ["Al", 0.3507, 0.5244, 0.9486], ["O", 0.1905, 0.994, 0.692], ["O", 0.7145, 0.3449, 0.6511], ["O", 0.32, 0.6346, 0.6555], ["O", 0.3813, 0.1679, 0.9605], ["O", 0.3177, 0.0141, 0.906], ["O", 0.5686, 0.4296, 0.8029], ["O", 0.2061, 0.8352, 0.6477], ["O", 0.1197, 0.5433, 0.8053], ["Al", 0.4612, 0.7436, 0.7621], ["O", 0.9842, 0.8218, 0.9093], ["O", 0.4791, 0.8392, 0.7952], ["Al", 0.33, 0.0006, 0.943], ["O", 0.6549, 0.8741, 0.9598], ["O", 0.649, 0.1494, 0.7957], ["O", 0.0959, 0.6781, 0.6999], ["O", 0.7061, 0.2087, 0.8957], ["O", 0.3021, 0.136, 0.6502], ["Al", 0.3436, 0.4906, 0.668], ["Lu", 0.9947, 0.1524, 0.7869], ["Al", 0.5298, 0.5636, 0.7966], ["O", 0.5872, 0.9932, 0.8507], ["Al", 0.3181, 0.9936, 0.6671], ["O", 0.3379, 0.7084, 0.8486], ["O", 0.7781, 0.9711, 0.8066], ["O", 0.0525, 0.3734, 0.9074], ["Al", 0.1611, 0.3483, 0.7194], ["O", 0.0006, 0.0483, 0.6533], ["O", 0.6744, 0.3193, 0.7548], ["Al", 0.7391, 0.5373, 0.8259], ["O", 0.9357, 0.6418, 0.8373], ["O", 0.9282, 0.8105, 0.8009], ["O", 0.6529, 0.4228, 0.8585], ["Lu", 0.0139, 0.6881, 0.8832], ["O", 0.8325, 0.0071, 0.7035], ["O", 0.5579, 0.8807, 0.7361], ["Al", 0.0757, 0.828, 0.8239], ["O", 0.3416, 0.4759, 0.7069], ["Al", 0.499, 0.5103, 0.7274], ["Al", 0.6291, 0.9938, 0.8133], ["Lu", 0.3718, 0.8864, 0.8729], ["O", 0.3486, 0.8666, 0.6903], ["O", 0.7252, 0.8356, 0.6566], ["O", 0.1767, 0.3903, 0.9605], ["Al", 0.7531, 0.3696, 0.8812], ["O", 0.4411, 0.9439, 0.9589], ["O", 0.1354, 0.4026, 0.8522], ["O", 0.9426, 0.9511, 0.9612], ["O", 0.8299, 0.1483, 0.7545], ["O", 0.3758, 0.6777, 0.966], ["Al", 0.7282, 0.0349, 0.7282], ["O", 0.0591, 0.4016, 0.7018], ["O", 0.5641, 0.2724, 0.6932], ["Lu", 0.2741, 0.5637, 0.8828], ["O", 0.8929, 0.8847, 0.8546], ["O", 0.488, 0.3436, 0.9076], ["O", 0.9263, 0.8328, 0.7013], ["Al", 0.9808, 0.0053, 0.7175], ["O", 0.9445, 0.4473, 0.7572], ["O", 0.1351, 0.3495, 0.7573], ["O", 0.4957, 0.5054, 0.6532], ["O", 0.454, 0.4549, 0.9623], ["O", 0.1086, 0.8546, 0.7472], ["O", 0.39, 0.4495, 0.8595], ["Al", 0.8315, 0.5005, 0.9449], ["Al", 0.292, 0.1632, 0.8179], ["Al", 0.0887, 0.8284, 0.7091], ["O", 0.2036, 0.7029, 0.8969], ["Al", 0.8218, 0.9957, 0.9445], ["Al", 0.8102, 0.2719, 0.7755], ["O", 0.8744, 0.1314, 0.8656]]}, "structure_after_r2scan": {"lattice_angstrom": [[9.567, 5.524, 0.0], [-9.567, 5.524, 0.0], [0.0, 0.0, 45.714]], "sites_fractional": [["Ga", 0.0048, 0.5043, 0.6153], ["Ga", 0.1684, 0.8324, 0.6094], ["Ga", 0.0018, 0.0041, 0.6131], ["Ga", 0.1693, 0.3301, 0.6149], ["Ga", 0.333, 0.6632, 0.6139], ["Ga", 0.3347, 0.167, 0.6112], ["Ga", 0.5004, 0.4991, 0.6138], ["Ga", 0.6705, 0.828, 0.6155], ["Ga", 0.4996, 0.0057, 0.613], ["Ga", 0.6729, 0.3362, 0.6122], ["Ga", 0.8299, 0.659, 0.616], ["Ga", 0.8283, 0.1676, 0.613], ["N", 0.1701, 0.6647, 0.5982], ["N", 0.3346, 0.0013, 0.5971], ["N", 0.1666, 0.1668, 0.5984], ["N", 0.3323, 0.4982, 0.5994], ["N", 0.5036, 0.8346, 0.6027], ["N", 0.5037, 0.3345, 0.5997], ["N", 0.6685, 0.6654, 0.5999], ["N", 0.8315, 0.9993, 0.6002], ["N", 0.6664, 0.1678, 0.598], ["N", 0.8399, 0.5033, 0.5993], ["N", 0.9959, 0.8317, 0.6014], ["N", 0.0014, 0.3329, 0.6018], ["Ga", 0.167, 0.6652, 0.5565], ["Ga", 0.3342, 0.0007, 0.5557], ["Ga", 0.1665, 0.1671, 0.5565], ["Ga", 0.3329, 0.4995, 0.5572], ["Ga", 0.5007, 0.8334, 0.5581], ["Ga", 0.5008, 0.3339, 0.557], ["Ga", 0.6672, 0.6666, 0.5574], ["Ga", 0.8326, 0.9997, 0.5574], ["Ga", 0.6666, 0.1669, 0.5563], ["Ga", 0.835, 0.5013, 0.5571], ["Ga", 0.9981, 0.8326, 0.5576], ["Ga", 0.0008, 0.3339, 0.5581], ["N", 0.0, 0.5, 0.5429], ["N", 0.1667, 0.8333, 0.5429], ["N", 0.0, 0.0, 0.5429], ["N", 0.1667, 0.3333, 0.5429], ["N", 0.3333, 0.6667, 0.5429], ["N", 0.3333, 0.1667, 0.5429], ["N", 0.5, 0.5, 0.5429], ["N", 0.6667, 0.8333, 0.5429], ["N", 0.5, 0.0, 0.5429], ["N", 0.6667, 0.3333, 0.5429], ["N", 0.8333, 0.6667, 0.5429], ["N", 0.8333, 0.1667, 0.5429], ["Ga", 0.0, 0.5, 0.5001], ["Ga", 0.1667, 0.8333, 0.5001], ["Ga", 0.0, 0.0, 0.5001], ["Ga", 0.1667, 0.3333, 0.5001], ["Ga", 0.3333, 0.6667, 0.5001], ["Ga", 0.3333, 0.1667, 0.5001], ["Ga", 0.5, 0.5, 0.5001], ["Ga", 0.6667, 0.8333, 0.5001], ["Ga", 0.5, 0.0, 0.5001], ["Ga", 0.6667, 0.3333, 0.5001], ["Ga", 0.8333, 0.6667, 0.5001], ["Ga", 0.8333, 0.1667, 0.5001], ["N", 0.1667, 0.6667, 0.4861], ["N", 0.3333, 1.0, 0.4861], ["N", 0.1667, 0.1667, 0.4861], ["N", 0.3333, 0.5, 0.4861], ["N", 0.5, 0.8333, 0.4861], ["N", 0.5, 0.3333, 0.4861], ["N", 0.6667, 0.6667, 0.4861], ["N", 0.8333, 1.0, 0.4861], ["N", 0.6667, 0.1667, 0.4861], ["N", 0.8333, 0.5, 0.4861], ["N", 0.0, 0.8333, 0.4861], ["N", 1.0, 0.3333, 0.4861], ["Ga", 0.1667, 0.6667, 0.4433], ["Ga", 0.3333, 1.0, 0.4433], ["Ga", 0.1667, 0.1667, 0.4433], ["Ga", 0.3333, 0.5, 0.4433], ["Ga", 0.5, 0.8333, 0.4433], ["Ga", 0.5, 0.3333, 0.4433], ["Ga", 0.6667, 0.6667, 0.4433], ["Ga", 0.8333, 1.0, 0.4433], ["Ga", 0.6667, 0.1667, 0.4433], ["Ga", 0.8333, 0.5, 0.4433], ["Ga", 0.0, 0.8333, 0.4433], ["Ga", 1.0, 0.3333, 0.4433], ["N", 0.0, 0.5, 0.4293], ["N", 0.1667, 0.8333, 0.4293], ["N", 0.0, 0.0, 0.4293], ["N", 0.1667, 0.3333, 0.4293], ["N", 0.3333, 0.6667, 0.4293], ["N", 0.3333, 0.1667, 0.4293], ["N", 0.5, 0.5, 0.4293], ["N", 0.6667, 0.8333, 0.4293], ["N", 0.5, 0.0, 0.4293], ["N", 0.6667, 0.3333, 0.4293], ["N", 0.8333, 0.6667, 0.4293], ["N", 0.8333, 0.1667, 0.4293], ["Ga", 0.0, 0.5, 0.3865], ["Ga", 0.1667, 0.8333, 0.3865], ["Ga", 0.0, 0.0, 0.3865], ["Ga", 0.1667, 0.3333, 0.3865], ["Ga", 0.3333, 0.6667, 0.3865], ["Ga", 0.3333, 0.1667, 0.3865], ["Ga", 0.5, 0.5, 0.3865], ["Ga", 0.6667, 0.8333, 0.3865], ["Ga", 0.5, 0.0, 0.3865], ["Ga", 0.6667, 0.3333, 0.3865], ["Ga", 0.8333, 0.6667, 0.3865], ["Ga", 0.8333, 0.1667, 0.3865], ["N", 0.1667, 0.6667, 0.3725], ["N", 0.3333, 1.0, 0.3725], ["N", 0.1667, 0.1667, 0.3725], ["N", 0.3333, 0.5, 0.3725], ["N", 0.5, 0.8333, 0.3725], ["N", 0.5, 0.3333, 0.3725], ["N", 0.6667, 0.6667, 0.3725], ["N", 0.8333, 1.0, 0.3725], ["N", 0.6667, 0.1667, 0.3725], ["N", 0.8333, 0.5, 0.3725], ["N", 0.0, 0.8333, 0.3725], ["N", 1.0, 0.3333, 0.3725], ["H", 0.3333, 1.0, 0.3502], ["H", 0.1667, 0.1667, 0.3502], ["H", 0.3333, 0.5, 0.3502], ["H", 0.5, 0.8333, 0.3502], ["H", 0.6667, 0.6667, 0.3502], ["H", 0.6667, 0.1667, 0.3502], ["H", 0.8333, 0.5, 0.3502], ["H", 0.0, 0.8333, 0.3502], ["H", 1.0, 0.3333, 0.3502], ["Ga", 0.996, 0.4964, 0.0004], ["Ga", 0.1664, 0.8381, 0.0005], ["Ga", 0.994, 0.9964, 0.0004], ["Ga", 0.1688, 0.3384, 0.0003], ["Ga", 0.3349, 0.6707, 0.0037], ["Ga", 0.3361, 0.1652, 0.0001], ["Ga", 0.4969, 0.4963, 0.002], ["Ga", 0.6604, 0.8346, 0.9995], ["Ga", 0.4938, 0.9925, 0.9979], ["Ga", 0.6646, 0.3347, 0.0001], ["Ga", 0.8352, 0.6656, 0.0013], ["Ga", 0.8369, 0.1675, 0.9992], ["N", 0.1621, 0.6669, 0.013], ["N", 0.334, 0.9999, 0.0148], ["N", 0.166, 0.1665, 0.0117], ["N", 0.333, 0.5001, 0.0159], ["N", 0.5011, 0.8373, 0.0161], ["N", 0.4992, 0.3316, 0.0153], ["N", 0.6661, 0.6676, 0.0124], ["N", 0.8302, 0.9996, 0.0143], ["N", 0.6654, 0.1648, 0.0109], ["N", 0.8315, 0.4976, 0.0151], ["N", 0.9989, 0.8341, 0.0151], ["N", 0.0003, 0.3329, 0.0145], ["Ga", 0.1654, 0.6668, 0.0566], ["Ga", 0.3341, 0.0, 0.0569], ["Ga", 0.1668, 0.1667, 0.056], ["Ga", 0.3331, 0.4995, 0.0577], ["Ga", 0.5011, 0.8351, 0.0576], ["Ga", 0.5, 0.3328, 0.0573], ["Ga", 0.6668, 0.6675, 0.0563], ["Ga", 0.8327, 0.0, 0.0567], ["Ga", 0.6661, 0.1657, 0.0555], ["Ga", 0.833, 0.4994, 0.0572], ["Ga", 0.0002, 0.8337, 0.0572], ["Ga", 0.9999, 0.3331, 0.0569], ["N", 0.0, 0.5, 0.0708], ["N", 0.1667, 0.8333, 0.0708], ["N", 0.0, 0.0, 0.0708], ["N", 0.1667, 0.3333, 0.0708], ["N", 0.3333, 0.6667, 0.0708], ["N", 0.3333, 0.1667, 0.0708], ["N", 0.5, 0.5, 0.0708], ["N", 0.6667, 0.8333, 0.0708], ["N", 0.5, 0.0, 0.0708], ["N", 0.6667, 0.3333, 0.0708], ["N", 0.8333, 0.6667, 0.0708], ["N", 0.8333, 0.1667, 0.0708], ["Ga", 0.0, 0.5, 0.1136], ["Ga", 0.1667, 0.8333, 0.1136], ["Ga", 0.0, 0.0, 0.1136], ["Ga", 0.1667, 0.3333, 0.1136], ["Ga", 0.3333, 0.6667, 0.1136], ["Ga", 0.3333, 0.1667, 0.1136], ["Ga", 0.5, 0.5, 0.1136], ["Ga", 0.6667, 0.8333, 0.1136], ["Ga", 0.5, 0.0, 0.1136], ["Ga", 0.6667, 0.3333, 0.1136], ["Ga", 0.8333, 0.6667, 0.1136], ["Ga", 0.8333, 0.1667, 0.1136], ["N", 0.1667, 0.6667, 0.1276], ["N", 0.3333, 1.0, 0.1276], ["N", 0.1667, 0.1667, 0.1276], ["N", 0.3333, 0.5, 0.1276], ["N", 0.5, 0.8333, 0.1276], ["N", 0.5, 0.3333, 0.1276], ["N", 0.6667, 0.6667, 0.1276], ["N", 0.8333, 1.0, 0.1276], ["N", 0.6667, 0.1667, 0.1276], ["N", 0.8333, 0.5, 0.1276], ["N", 0.0, 0.8333, 0.1276], ["N", 1.0, 0.3333, 0.1276], ["Ga", 0.1667, 0.6667, 0.1704], ["Ga", 0.3333, 1.0, 0.1704], ["Ga", 0.1667, 0.1667, 0.1704], ["Ga", 0.3333, 0.5, 0.1704], ["Ga", 0.5, 0.8333, 0.1704], ["Ga", 0.5, 0.3333, 0.1704], ["Ga", 0.6667, 0.6667, 0.1704], ["Ga", 0.8333, 1.0, 0.1704], ["Ga", 0.6667, 0.1667, 0.1704], ["Ga", 0.8333, 0.5, 0.1704], ["Ga", 0.0, 0.8333, 0.1704], ["Ga", 1.0, 0.3333, 0.1704], ["N", 0.0, 0.5, 0.1844], ["N", 0.1667, 0.8333, 0.1844], ["N", 0.0, 0.0, 0.1844], ["N", 0.1667, 0.3333, 0.1844], ["N", 0.3333, 0.6667, 0.1844], ["N", 0.3333, 0.1667, 0.1844], ["N", 0.5, 0.5, 0.1844], ["N", 0.6667, 0.8333, 0.1844], ["N", 0.5, 0.0, 0.1844], ["N", 0.6667, 0.3333, 0.1844], ["N", 0.8333, 0.6667, 0.1844], ["N", 0.8333, 0.1667, 0.1844], ["Ga", 0.0, 0.5, 0.2273], ["Ga", 0.1667, 0.8333, 0.2273], ["Ga", 0.0, 0.0, 0.2273], ["Ga", 0.1667, 0.3333, 0.2273], ["Ga", 0.3333, 0.6667, 0.2273], ["Ga", 0.3333, 0.1667, 0.2273], ["Ga", 0.5, 0.5, 0.2273], ["Ga", 0.6667, 0.8333, 0.2273], ["Ga", 0.5, 0.0, 0.2273], ["Ga", 0.6667, 0.3333, 0.2273], ["Ga", 0.8333, 0.6667, 0.2273], ["Ga", 0.8333, 0.1667, 0.2273], ["N", 0.1667, 0.6667, 0.2413], ["N", 0.3333, 1.0, 0.2413], ["N", 0.1667, 0.1667, 0.2413], ["N", 0.3333, 0.5, 0.2413], ["N", 0.5, 0.8333, 0.2413], ["N", 0.5, 0.3333, 0.2413], ["N", 0.6667, 0.6667, 0.2413], ["N", 0.8333, 1.0, 0.2413], ["N", 0.6667, 0.1667, 0.2413], ["N", 0.8333, 0.5, 0.2413], ["N", 0.0, 0.8333, 0.2413], ["N", 1.0, 0.3333, 0.2413], ["H", 0.3333, 1.0, 0.2636], ["H", 0.1667, 0.1667, 0.2636], ["H", 0.3333, 0.5, 0.2636], ["H", 0.5, 0.8333, 0.2636], ["H", 0.6667, 0.6667, 0.2636], ["H", 0.6667, 0.1667, 0.2636], ["H", 0.8333, 0.5, 0.2636], ["H", 0.0, 0.8333, 0.2636], ["H", 1.0, 0.3333, 0.2636], ["O", 0.2083, 0.324, 0.6548], ["O", 0.8249, 0.4701, 0.7041], ["O", 0.2034, 0.2528, 0.8117], ["O", 0.9042, 0.4045, 0.86], ["Al", 0.2699, 0.4105, 0.8304], ["Al", 0.497, 0.3335, 0.9438], ["Al", 0.4881, 0.8089, 0.9371], ["O", 0.4189, 0.1616, 0.7954], ["Al", 0.2995, 0.6928, 0.8117], ["Al", 0.2168, 0.7108, 0.6703], ["Al", 0.5978, 0.2853, 0.7941], ["O", 0.6414, 0.5782, 0.7014], ["Al", 0.9869, 0.5004, 0.6907], ["Al", 0.4729, 0.9582, 0.7167], ["Al", 0.9511, 0.4529, 0.8221], ["O", 0.1643, 0.8867, 0.9613], ["O", 0.931, 0.2918, 0.8045], ["Al", 0.9285, 0.0114, 0.8799], ["O", 0.5278, 0.9102, 0.9053], ["O", 0.8277, 0.6427, 0.7522], ["Al", 0.9424, 0.8107, 0.7639], ["O", 0.0433, 0.5498, 0.6538], ["O", 0.4936, 0.0615, 0.6511], ["Al", 0.8217, 0.4907, 0.7435], ["Al", 0.1217, 0.5016, 0.7681], ["Al", 0.9834, 0.3061, 0.8719], ["Lu", 0.2919, 0.9547, 0.7768], ["O", 0.426, 0.6284, 0.9182], ["O", 0.3474, 0.1772, 0.8559], ["O", 0.6742, 0.6636, 0.8206], ["Al", 0.8326, 0.0192, 0.666], ["O", 0.427, 0.0598, 0.7378], ["O", 0.7978, 0.9775, 0.9077], ["Al", 0.0105, 0.3385, 0.9431], ["O", 0.8811, 0.6627, 0.9622], ["O", 0.1162, 0.1769, 0.707], ["Al", 0.9953, 0.8315, 0.9453], ["O", 0.8362, 0.5012, 0.9077], ["O", 0.9506, 0.9745, 0.7548], ["O", 0.1599, 0.8859, 0.8601], ["Al", 0.171, 0.1486, 0.6716], ["Al", 0.644, 0.1842, 0.6714], ["O", 0.101, 0.1003, 0.891], ["O", 0.9521, 0.4492, 0.9605], ["Al", 0.4696, 0.3527, 0.8704], ["Al", 0.6855, 0.4537, 0.6797], ["O", 0.5292, 0.6265, 0.759], ["Al", 0.8091, 0.8397, 0.8219], ["O", 0.7829, 0.4156, 0.8063], ["O", 0.8867, 0.1682, 0.9592], ["O", 0.2225, 0.8051, 0.8102], ["O", 0.7932, 0.6213, 0.656], ["O", 0.6645, 0.3803, 0.9604], ["Al", 0.6891, 0.0462, 0.8845], ["O", 0.3694, 0.5532, 0.8064], ["O", 0.2791, 0.6626, 0.7594], ["O", 0.1634, 0.9974, 0.8062], ["O", 0.4508, 0.3483, 0.7398], ["O", 0.7796, 0.1344, 0.6529], ["Al", 0.7662, 0.7278, 0.681], ["Al", 0.5173, 0.2431, 0.7312], ["Al", 0.214, 0.0444, 0.8807], ["O", 0.6403, 0.0879, 0.7031], ["Al", 0.3514, 0.522, 0.9482], ["O", 0.1906, 0.9953, 0.6923], ["O", 0.7136, 0.347, 0.6514], ["O", 0.3182, 0.6349, 0.6555], ["O", 0.3825, 0.1667, 0.9607], ["O", 0.3167, 0.0128, 0.9062], ["O", 0.5666, 0.4273, 0.8029], ["O", 0.2115, 0.8388, 0.6476], ["O", 0.1211, 0.5448, 0.8056], ["Al", 0.4609, 0.7442, 0.7623], ["O", 0.9827, 0.8124, 0.9095], ["O", 0.4795, 0.8383, 0.7955], ["Al", 0.3313, 0.9991, 0.9429], ["O", 0.6552, 0.8723, 0.9598], ["O", 0.6497, 0.1475, 0.7956], ["O", 0.0962, 0.6819, 0.6998], ["O", 0.7026, 0.2047, 0.8965], ["O", 0.2996, 0.1357, 0.6502], ["Al", 0.3424, 0.4916, 0.6684], ["Lu", 0.9951, 0.1538, 0.7871], ["Al", 0.5295, 0.5624, 0.7966], ["O", 0.5865, 0.992, 0.8507], ["Al", 0.3193, 0.9963, 0.6677], ["O", 0.3425, 0.7056, 0.8492], ["O", 0.7782, 0.9693, 0.8067], ["O", 0.0534, 0.3694, 0.9072], ["Al", 0.1598, 0.3506, 0.7197], ["O", 0.0001, 0.0505, 0.6532], ["O", 0.6733, 0.3197, 0.755], ["Al", 0.7353, 0.5328, 0.8259], ["O", 0.9364, 0.635, 0.8368], ["O", 0.9276, 0.8072, 0.8014], ["O", 0.6504, 0.4167, 0.8586], ["Lu", 0.0144, 0.6811, 0.883], ["O", 0.8308, 0.0081, 0.7039], ["O", 0.5581, 0.8829, 0.7366], ["Al", 0.0757, 0.8252, 0.8241], ["O", 0.3408, 0.4767, 0.707], ["Al", 0.4979, 0.5115, 0.7277], ["Al", 0.6301, 0.9931, 0.8133], ["Lu", 0.3704, 0.8843, 0.8724], ["O", 0.3512, 0.8693, 0.6904], ["O", 0.7253, 0.8381, 0.6566], ["O", 0.1771, 0.3885, 0.9605], ["Al", 0.7511, 0.3645, 0.8813], ["O", 0.4425, 0.943, 0.9591], ["O", 0.1364, 0.4009, 0.8522], ["O", 0.9428, 0.9478, 0.961], ["O", 0.8331, 0.1528, 0.7544], ["O", 0.3752, 0.6751, 0.9656], ["Al", 0.7281, 0.0376, 0.7288], ["O", 0.0608, 0.405, 0.7012], ["O", 0.5641, 0.2743, 0.6936], ["Lu", 0.2776, 0.5607, 0.8828], ["O", 0.8903, 0.8825, 0.855], ["O", 0.4847, 0.3421, 0.9078], ["O", 0.9266, 0.8358, 0.7012], ["Al", 0.979, 0.0072, 0.7181], ["O", 0.9447, 0.4496, 0.7576], ["O", 0.1344, 0.3519, 0.7574], ["O", 0.4936, 0.5076, 0.6529], ["O", 0.4547, 0.4531, 0.9624], ["O", 0.108, 0.8546, 0.7478], ["O", 0.391, 0.4471, 0.8593], ["Al", 0.8321, 0.4982, 0.9447], ["Al", 0.2906, 0.1597, 0.8183], ["Al", 0.0877, 0.8306, 0.7098], ["O", 0.2049, 0.6989, 0.8973], ["Al", 0.8217, 0.9924, 0.9443], ["Al", 0.8114, 0.2737, 0.7762], ["O", 0.8733, 0.1297, 0.8661]]}, "definitions": "The barrier for holes is the channel's valence edge less the insulator's, and that for electrons is the insulator's conduction edge less the channel's. By our own rule, the glass's valence edge passes over one filled level for every 20 anions, which in oxides usually puts it 0.2 to 0.7 eV under the highest, and with nitrogen can put it further. Its conduction edge passes over up to as many empty levels that are spread over fewer than ten atoms.", "run_times": ["r²SCAN and HSE06 on the channel's crystal (4 atoms): 11 s on 16 vCPUs (Intel Xeon).", "melt, quench and vibrations of the glass with PET-MAD, 6 runs (120 atoms): 3,182 to 3,355 s each on 4 vCPUs (AMD EPYC).", "r²SCAN relaxation of the glass in the DFT code, 6 runs (120 atoms): 124 to 582 s each on 16 vCPUs (AMD EPYC, Intel Xeon).", "levels of the glass in the DFT code, once with HSE06 and twice with dielectric-dependent PBE0, 6 runs (120 atoms): 195 to 368 s each on 16 vCPUs (AMD EPYC, Intel Xeon).", "melt and quench of the insulator on the channel with PET-MAD, 10 runs (302 atoms): 907 to 1,875 s each on 16 vCPUs (AMD EPYC, Intel Xeon).", "r²SCAN relaxation of the stack in the DFT code, 10 runs (392 atoms): 325 to 729 s each on 16 vCPUs (AMD EPYC, Intel Xeon)."]}